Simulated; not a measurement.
{"formula": "Sc4TeSe", "space_group": "P2_1/m", "property": "magnetic moments under pressure", "method": {"name": "r²SCAN, from cells of slightly less and more volume with the shape and atoms relaxed, at 0 K", "program": "dft", "known_error": "In our tests of r²SCAN on three strongly magnetic metals, the net moment's fall with pressure was within 12% of the measured one in two of them, but three times too small in YFe₂, and in 29 crystals whose d ln m/d ln V was 1 or more, another meta-GGA found no magnetic order in half, and typically differed by a factor of two in the rest."}, "notes": ["The values leave out spin–orbit coupling.", "The remaining notes are on the crystal's structure and ground state.", "r²SCAN can give a metal moments that are too large, or that the real one lacks, and can choose the wrong order."], "caution": "The crystal's structure or ground state is in some doubt; see the notes after the results.", "values": {"log_moment_slope_with_log_volume": 1.34, "hydrostatic_bulk_modulus_GPa": 69.7}, "structure": {"cell": {"a": 6.313, "b": 5.828, "c": 7.597, "beta": 107.62}, "sites": [["Sc", "2e", 0.0926, 0.25, 0.3919], ["Sc", "2e", 0.127, 0.25, 0.9113], ["Sc", "4f", 0.4995, 0.4999, 0.7028], ["Te", "2e", 0.7204, 0.25, 0.0518], ["Se", "2e", 0.8034, 0.25, 0.582]], "relaxed_in": "r²SCAN", "starting_structure": "a calculated one from the Alexandria database"}, "ground_state": {"method": "r²SCAN", "program": "dft", "energy_above_hull_meV_per_atom": 103, "magnetic_order": "ferromagnetic", "kind_of_order_is_decided_in_this_method": false}, "notes_on_the_results": {"notes": ["With 2% less and more volume (steps of 0.02 in ln V), and the shape and atoms relaxed, in the same magnetic order, the pressure changes by +1.45 and −1.34 GPa, which is a bulk modulus of 69.7 GPa. Each 1% of volume changes a by 0.43%, b by 0.36% and c by 0.20%, and the angles too.", "The integral of the spin density's size, which is 0.30 μB per atom, changes by −2.63% when squeezed and by +2.75% when stretched, so d ln m/d ln V is 1.34. The net moment changes by −0.041 and +0.043 μB per formula unit.", "The remaining notes are on the crystal's structure and ground state.", "The magnetic order is undecided, since the lowest states are too close to rank with confidence."]}, "run_times": {"this_property": ["r²SCAN relaxation in a fixed cell, 9 runs (12 atoms, 336 k-points, spin-polarised): from 59 s (3 steps) to 1.8 min (4 steps) on 16 vCPUs, summing to 12 min."]}}